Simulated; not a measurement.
{"series": "recombinative desorption, as the reaction changes (crystal: Ge; face: (001)-2×1; cover of the other sites: H; site: two neighbouring top atoms that aren't dimerised; top layers: with its top layer of Si)", "what_changes": "the reaction", "about": "These values are gathered from the members' own records, and the series may have further members that aren't given here. A pair of members is compared in the methods that have both. The methods disagree on it if two put it in opposite orders, each by more than any stated margin, and it's otherwise too close to tell if one is within that margin. Signs are counted likewise. A percentage is null where the mean size is within the margin. Agreement between methods doesn't show that they're right.", "quantities": [{"quantity": "the barrier from the lowest earlier minimum on the surface to the saddle, in eV", "methods_and_checks": ["Plane-wave PAW DFT on slabs in the DFT code, with no zero-point terms. A learned potential proposed the structures, r²SCAN+rVV10 converged them, and any other method is a single point on those. This sort of step missed our check against measurements. Against 6 measured barriers to the desorption of H₂ from Si, Ge and diamond, and of HCl and HBr from Ge, with zero-point terms added and the lowest of our mechanisms for each, r²SCAN+rVV10 was off by 0.33 eV on average (15% of their mean size), and too high in 4. On the same structures the error was 0.34 eV (15%) in HSE06-D3(BJ), 0.43 eV (19%) in rev-vdW-DF2, 0.49 eV (21%) in RPBE. Of 8 differences over 0.3 eV between those cases, r²SCAN+rVV10 had the right sign in 8, and was off by 0.63 eV (39%) on average. Most of the references rest on desorption peaks with an assumed prefactor, and are uncertain by about 15%. The largest misses, on diamond, are each for one mechanism. RPBE has no dispersion term, so can put a state that dispersion binds, as it does a large adsorbed molecule, far too high. The methods' agreement is therefore also counted without it."], "members": [{"member": "Cl* + H* → HCl(g), with one atom from each of two neighbouring top atoms that aren't dimerised (SiH–Cl and SiH–H)", "r²SCAN+rVV10": 2.12, "HSE06-D3(BJ)": 2.2, "rev-vdW-DF2": 1.94, "RPBE": 2.02, "ωB97M-V": 2.42}, {"member": "H* + H* → H₂(g), with one atom from each of two neighbouring top atoms that aren't dimerised (SiH–H and SiH–H)", "r²SCAN+rVV10": 2.7, "HSE06-D3(BJ)": 2.69, "rev-vdW-DF2": 2.56, "RPBE": 2.55, "ωB97M-V": 3.14}], "agreement": {"margin": 0.03, "all methods but RPBE": {"on_each_member's_sign": {"agree": 2, "disagree": 0}, "on_each_pair's_order": {"agree": 1, "disagree": 0}}, "all methods": {"on_each_member's_sign": {"agree": 2, "disagree": 0}, "on_each_pair's_order": {"agree": 1, "disagree": 0}}, "HSE06-D3(BJ) against r²SCAN+rVV10": {"on_each_member's_sign": {"agree": 2, "disagree": 0}, "on_each_pair's_order": {"agree": 1, "disagree": 0}, "mean_difference": 0.035, "mean_absolute_difference_as_percent_of_the_mean_size": 1.9, "mean_absolute_difference_in_changes_between_members_as_percent_of_their_mean_size": 15.5}, "rev-vdW-DF2 against r²SCAN+rVV10": {"on_each_member's_sign": {"agree": 2, "disagree": 0}, "on_each_pair's_order": {"agree": 1, "disagree": 0}, "mean_difference": -0.16, "mean_absolute_difference_as_percent_of_the_mean_size": 6.6, "mean_absolute_difference_in_changes_between_members_as_percent_of_their_mean_size": 6.9}, "ωB97M-V against r²SCAN+rVV10": {"on_each_member's_sign": {"agree": 2, "disagree": 0}, "on_each_pair's_order": {"agree": 1, "disagree": 0}, "mean_difference": 0.37, "mean_absolute_difference_as_percent_of_the_mean_size": 15.4, "mean_absolute_difference_in_changes_between_members_as_percent_of_their_mean_size": 24.1}, "RPBE against r²SCAN+rVV10": {"on_each_member's_sign": {"agree": 2, "disagree": 0}, "on_each_pair's_order": {"agree": 1, "disagree": 0}, "mean_difference": -0.125, "mean_absolute_difference_as_percent_of_the_mean_size": 5.2, "mean_absolute_difference_in_changes_between_members_as_percent_of_their_mean_size": 8.6}}}, {"quantity": "the largest rise on the whole way from the reactants to the products, any desorption included, in eV", "methods_and_checks": ["Plane-wave PAW DFT on slabs in the DFT code, with no zero-point terms. A learned potential proposed the structures, r²SCAN+rVV10 converged them, and any other method is a single point on those. This sort of step missed our check against measurements. Against 6 measured barriers to the desorption of H₂ from Si, Ge and diamond, and of HCl and HBr from Ge, with zero-point terms added and the lowest of our mechanisms for each, r²SCAN+rVV10 was off by 0.33 eV on average (15% of their mean size), and too high in 4. On the same structures the error was 0.34 eV (15%) in HSE06-D3(BJ), 0.43 eV (19%) in rev-vdW-DF2, 0.49 eV (21%) in RPBE. Of 8 differences over 0.3 eV between those cases, r²SCAN+rVV10 had the right sign in 8, and was off by 0.63 eV (39%) on average. Most of the references rest on desorption peaks with an assumed prefactor, and are uncertain by about 15%. The largest misses, on diamond, are each for one mechanism. RPBE has no dispersion term, so can put a state that dispersion binds, as it does a large adsorbed molecule, far too high. The methods' agreement is therefore also counted without it."], "members": [{"member": "Cl* + H* → HCl(g), with one atom from each of two neighbouring top atoms that aren't dimerised (SiH–Cl and SiH–H)", "r²SCAN+rVV10": 2.12, "HSE06-D3(BJ)": 2.2, "rev-vdW-DF2": 1.94, "RPBE": 2.02, "ωB97M-V": 2.42}, {"member": "H* + H* → H₂(g), with one atom from each of two neighbouring top atoms that aren't dimerised (SiH–H and SiH–H)", "r²SCAN+rVV10": 2.7, "HSE06-D3(BJ)": 2.69, "rev-vdW-DF2": 2.56, "RPBE": 2.55, "ωB97M-V": 3.14}], "agreement": {"margin": 0.03, "all methods but RPBE": {"on_each_member's_sign": {"agree": 2, "disagree": 0}, "on_each_pair's_order": {"agree": 1, "disagree": 0}}, "all methods": {"on_each_member's_sign": {"agree": 2, "disagree": 0}, "on_each_pair's_order": {"agree": 1, "disagree": 0}}, "HSE06-D3(BJ) against r²SCAN+rVV10": {"on_each_member's_sign": {"agree": 2, "disagree": 0}, "on_each_pair's_order": {"agree": 1, "disagree": 0}, "mean_difference": 0.035, "mean_absolute_difference_as_percent_of_the_mean_size": 1.9, "mean_absolute_difference_in_changes_between_members_as_percent_of_their_mean_size": 15.5}, "rev-vdW-DF2 against r²SCAN+rVV10": {"on_each_member's_sign": {"agree": 2, "disagree": 0}, "on_each_pair's_order": {"agree": 1, "disagree": 0}, "mean_difference": -0.16, "mean_absolute_difference_as_percent_of_the_mean_size": 6.6, "mean_absolute_difference_in_changes_between_members_as_percent_of_their_mean_size": 6.9}, "ωB97M-V against r²SCAN+rVV10": {"on_each_member's_sign": {"agree": 2, "disagree": 0}, "on_each_pair's_order": {"agree": 1, "disagree": 0}, "mean_difference": 0.37, "mean_absolute_difference_as_percent_of_the_mean_size": 15.4, "mean_absolute_difference_in_changes_between_members_as_percent_of_their_mean_size": 24.1}, "RPBE against r²SCAN+rVV10": {"on_each_member's_sign": {"agree": 2, "disagree": 0}, "on_each_pair's_order": {"agree": 1, "disagree": 0}, "mean_difference": -0.125, "mean_absolute_difference_as_percent_of_the_mean_size": 5.2, "mean_absolute_difference_in_changes_between_members_as_percent_of_their_mean_size": 8.6}}}, {"quantity": "the reaction energy, in eV", "methods_and_checks": ["Plane-wave PAW DFT on slabs in the DFT code, with no zero-point terms. A learned potential proposed the structures, r²SCAN+rVV10 converged them, and any other method is a single point on those. This sort of step missed our check against measurements. Against 6 measured barriers to the desorption of H₂ from Si, Ge and diamond, and of HCl and HBr from Ge, with zero-point terms added and the lowest of our mechanisms for each, r²SCAN+rVV10 was off by 0.33 eV on average (15% of their mean size), and too high in 4. On the same structures the error was 0.34 eV (15%) in HSE06-D3(BJ), 0.43 eV (19%) in rev-vdW-DF2, 0.49 eV (21%) in RPBE. Of 8 differences over 0.3 eV between those cases, r²SCAN+rVV10 had the right sign in 8, and was off by 0.63 eV (39%) on average. Most of the references rest on desorption peaks with an assumed prefactor, and are uncertain by about 15%. The largest misses, on diamond, are each for one mechanism. RPBE has no dispersion term, so can put a state that dispersion binds, as it does a large adsorbed molecule, far too high. The methods' agreement is therefore also counted without it."], "members": [{"member": "Cl* + H* → HCl(g), with one atom from each of two neighbouring top atoms that aren't dimerised (SiH–Cl and SiH–H)", "r²SCAN+rVV10": 1.03, "HSE06-D3(BJ)": 1.02, "rev-vdW-DF2": 0.95, "RPBE": 0.53, "ωB97M-V": 1.13}, {"member": "H* + H* → H₂(g), with one atom from each of two neighbouring top atoms that aren't dimerised (SiH–H and SiH–H)", "r²SCAN+rVV10": 0.25, "HSE06-D3(BJ)": 0.28, "rev-vdW-DF2": 0.18, "RPBE": -0.03, "ωB97M-V": 0.41}], "agreement": {"margin": 0.03, "all methods but RPBE": {"on_each_member's_sign": {"agree": 2, "disagree": 0}, "on_each_pair's_order": {"agree": 1, "disagree": 0}}, "all methods": {"on_each_member's_sign": {"agree": 1, "disagree": 0, "too_close_to_tell": 1}, "on_each_pair's_order": {"agree": 1, "disagree": 0}}, "HSE06-D3(BJ) against r²SCAN+rVV10": {"on_each_member's_sign": {"agree": 2, "disagree": 0}, "on_each_pair's_order": {"agree": 1, "disagree": 0}, "mean_difference": 0.01, "mean_absolute_difference_as_percent_of_the_mean_size": 3.1, "mean_absolute_difference_in_changes_between_members_as_percent_of_their_mean_size": 5.1}, "rev-vdW-DF2 against r²SCAN+rVV10": {"on_each_member's_sign": {"agree": 2, "disagree": 0}, "on_each_pair's_order": {"agree": 1, "disagree": 0}, "mean_difference": -0.075, "mean_absolute_difference_as_percent_of_the_mean_size": 11.7, "mean_absolute_difference_in_changes_between_members_as_percent_of_their_mean_size": 1.3}, "ωB97M-V against r²SCAN+rVV10": {"on_each_member's_sign": {"agree": 2, "disagree": 0}, "on_each_pair's_order": {"agree": 1, "disagree": 0}, "mean_difference": 0.13, "mean_absolute_difference_as_percent_of_the_mean_size": 20.3, "mean_absolute_difference_in_changes_between_members_as_percent_of_their_mean_size": 7.7}, "RPBE against r²SCAN+rVV10": {"on_each_member's_sign": {"agree": 1, "disagree": 0, "too_close_to_tell": 1}, "on_each_pair's_order": {"agree": 1, "disagree": 0}, "mean_difference": -0.39, "mean_absolute_difference_as_percent_of_the_mean_size": 60.9, "mean_absolute_difference_in_changes_between_members_as_percent_of_their_mean_size": 28.2}}}]}